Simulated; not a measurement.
{"reaction": "TeH(NCO) → TeH + NCO", "what": "Loss of NCO from hydrido(isocyanato)tellurium as a radical, in the gas", "ligands": {"NCO": "isocyanato"}, "about": "Each species is calculated as one uncharged molecule in vacuum, in its lowest form found, whatever its form in a real solid, liquid or vapour. Molecules are chosen to fill series, and some have never been made.", "series": ["Loss of NCO from MH(NCO) as a radical, in the gas", "Loss of X from TeHX as a radical, in the gas", "Loss of NCO from Te(NCO)Z as a radical, in the gas"], "method": {"program": "The DFT code, in Gaussian basis sets, with all electrons and scalar relativity (X2C).", "structures": "Shapes, conformers and spins were searched with the learned potential OrbMol-v2. The lowest few of each spin were then relaxed in PBE0-D3(BJ), which also gave the harmonic vibrations. That used x2c-TZVPPall on C and H, and the energies' basis on other atoms.", "energies": "Single points on those structures, each with a search for lower electronic states, in x2c-TZVPPall (quadruple zeta from K on) with added diffuse functions, and with no counterpoise correction. Open shells are unrestricted, and so is a singlet where that lowers it. Each species has the spin that is lowest in ωB97M-V, which is the main method. ωB97M(2) is a double hybrid.", "CCSD(T)": "On restricted Hartree–Fock orbitals, in x2c-TZVPPall, plus MP2's change on going to x2c-QZVPPall with added diffuse functions. Hf to Hg instead have cc-pwCVTZ-PP and cc-pwCVQZ-PP, with core potentials. The valence is correlated, with any shells just under it, and the rest is frozen. It isn't extrapolated to a complete basis.", "thermal_terms": "An ideal gas at 1 bar, of rigid rotors with PBE0-D3(BJ)'s unscaled harmonic vibrations. The entropy of modes under about 100 cm⁻¹ is damped by Grimme's formula. Only one conformer counts, so entropies and free energies of floppy molecules are rough. All the methods share these terms, and the spin–orbit shift.", "charges_and_bond_orders": "Intrinsic charges and spin populations come from the DFT code's own form of intrinsic atomic orbitals, and bond orders are Wiberg–Mayer indices in similar orbitals.", "spin_orbit_coupling": "Its shift is that of self-consistent two-component PBE0, in a triple-zeta basis with spin–orbit core potentials on heavy atoms. A light degenerate radical has its first-order lowering instead, and a free F, Cl or Br atom has its hydride's shift plus that lowering (an atom's from the DFT code's built-in PBE atom)."}, "check_against_measurements": "This reaction counts as unchecked, as the check had too few cases like it. On 36 measured main-group bond enthalpies (nearly all to H, halogens or alkyls, and none of them to Ga or In), ωB97M-V is off by a mean of 10 kJ/mol (3.1%), and passes the marks that were set beforehand.", "check_of_the_search": "Of 139 random reactions that were searched again, with 2.5 times the effort and other random starts, 0 of 263 species and 2 of 32 saddles came out over 4 kJ/mol lower. The largest fall in a barrier was 41 kJ/mol (13%). The reaction enthalpies moved by a mean of 0.1 kJ/mol (0.04%). That leaves out 1 whose repeat hadn't ended.", "doubts": ["TeH has a degenerate ground state, whose spin–orbit lowering (about 22 kJ/mol to first order) is treated only roughly, and may be missed in part or wholly. Every method shares that error."], "products_less_reactants": {"enthalpy_at_298_K_kJ_per_mol": {"ωB97M-V": 231.7, "PBE0-D3(BJ)": 238.5, "r²SCAN-D4": 227.3, "ωB97M(2)": 242.3, "CCSD(T)": 234.2}, "agreement": "The 5 values agree on its sign. They span 15 kJ/mol, or 6% of ωB97M-V's.", "its_parts_kJ_per_mol": {"ωB97M-V electronic energy": 264.0, "spin–orbit shift": -23.8, "PBE0-D3(BJ) zero-point energy": -11.7, "heating to 298 K": 3.2}, "PBE0-D3(BJ)_entropy_at_298_K_J_per_mol_K": 130, "ωB97M-V_Gibbs_energy_at_1_bar_kJ_per_mol": {"298 K": 193, "500 K": 165, "700 K": 138}, "D3(BJ)_dispersion's_part_of_PBE0's_value_kJ_per_mol": 5.7}, "the_broken_bond_in_PBE0-D3(BJ)": {"ligand": "NCO", "distances_Å": {"Te–N": 2.007}, "bond_order": 0.8, "relaxed_force_constant_N_per_m": 258, "ligand's_intrinsic_charge_e": -0.43, "ligand's_Bader_charge_e": -0.58, "electronic_energy_to_part_the_unrelaxed_fragments_kJ_per_mol": 272, "their_relaxation_afterwards_kJ_per_mol": {"the rest": 0, "the ligand": -2}}, "ceilings_on_the_rate": {"method": "A rough ceiling, as no path was searched: the equilibrium constant, times the rate at which the two products would rejoin if every collision of hard spheres 5 Å across did so, and at most kT/h. A barrier to rejoining, a change of spin or the need to line up makes the real rate lower, perhaps by powers of ten. It's the forward rate alone, in the high-pressure limit, so a small molecule at a reactor's pressure can be far slower, and a surface far faster. The rates aren't checked against measurements, and an error of 10 kJ/mol changes one 8-fold at 300 °C. The methods share their entropies, whose error can be tenfold too, and isn't in the spread.", "200 °C": {"log10_of_the_rate_per_s": {"ωB97M-V": -8.8, "PBE0-D3(BJ)": -9.6, "r²SCAN-D4": -8.3, "ωB97M(2)": -10.0, "CCSD(T)": -9.1}, "spread_across_methods_in_powers_of_ten": 1.6, "in_ωB97M-V": {"set_by": "the products' parting", "ΔH_kJ_per_mol": 232, "log10_of_the_prefactor_of_exp(−ΔH/RT)_per_s": 16.8}}, "300 °C": {"log10_of_the_rate_per_s": {"ωB97M-V": -4.3, "PBE0-D3(BJ)": -5.0, "r²SCAN-D4": -4.0, "ωB97M(2)": -5.3, "CCSD(T)": -4.6}, "spread_across_methods_in_powers_of_ten": 1.4, "in_ωB97M-V": {"set_by": "the products' parting", "ΔH_kJ_per_mol": 231, "log10_of_the_prefactor_of_exp(−ΔH/RT)_per_s": 16.7}}, "400 °C": {"log10_of_the_rate_per_s": {"ωB97M-V": -1.2, "PBE0-D3(BJ)": -1.7, "r²SCAN-D4": -0.9, "ωB97M(2)": -2.0, "CCSD(T)": -1.4}, "spread_across_methods_in_powers_of_ten": 1.2, "in_ωB97M-V": {"set_by": "the products' parting", "ΔH_kJ_per_mol": 231, "log10_of_the_prefactor_of_exp(−ΔH/RT)_per_s": 16.7}}}, "species": [{"species": "TeH(NCO)", "name": "hydrido(isocyanato)tellurium", "formula": "CHNOTe", "spin": "singlet", "starts_relaxed": {"by the learned potential": 24, "by DFT, until clearly higher": 4}, "in_PBE0-D3(BJ)": {"bonds_to_the_centre": [{"ligand": "H", "count": 1, "distances_Å": {"Te–H": 1.657}, "bond_order": 0.98, "relaxed_force_constant_N_per_m": 274, "ligand's_intrinsic_charge_e": 0.0}, {"ligand": "NCO", "count": 1, "distances_Å": {"Te–N": 2.007}, "bond_order": 0.8, "relaxed_force_constant_N_per_m": 258, "ligand's_intrinsic_charge_e": -0.43}], "angles_degrees": {"H–Te–N": [91]}, "centre's_charge_e": {"intrinsic": 0.43, "Bader": 0.79}, "dipole_moment_D": 2.76, "highest_filled_level_eV": -6.63, "orbital_gap_eV": 4.38, "zero_point_energy_kJ_per_mol": 51.3, "entropy_at_298_K_J_per_mol_K": 314, "strongest_harmonic_infrared_bands_[cm⁻¹,km/mol]": [[466, 23], [604, 18], [678, 16], [2160, 35], [2345, 1488]], "atoms_Å": "Te 0.000 0.000 0.000; H -0.204 -1.530 -0.603; O -1.662 0.719 3.603; C -1.326 0.173 2.629; N -1.027 -0.475 1.658"}}, {"species": "TeH", "name": "tellurium monohydride", "formula": "HTe", "spin": "doublet", "⟨S²⟩_in_ωB97M-V": 0.753, "starts_relaxed": {"by the learned potential": 8, "by DFT, until clearly higher": 1}, "in_PBE0-D3(BJ)": {"bonds_to_the_centre": [{"ligand": "H", "count": 1, "distances_Å": {"Te–H": 1.659}, "bond_order": 1.0, "relaxed_force_constant_N_per_m": 273, "ligand's_intrinsic_charge_e": 0.0}], "centre's_charge_e": {"intrinsic": 0.0, "Bader": 0.21}, "centre's_intrinsic_spin_population": 1.03, "dipole_moment_D": 0.15, "highest_filled_level_eV": -6.45, "orbital_gap_eV": 2.22, "zero_point_energy_kJ_per_mol": 12.9, "entropy_at_298_K_J_per_mol_K": 213, "strongest_harmonic_infrared_bands_[cm⁻¹,km/mol]": [[2153, 36]], "atoms_Å": "Te 0.000 0.000 0.000; H -0.089 0.366 1.616"}}, {"species": "NCO", "name": "the neutral radical of the isocyanato ligand", "formula": "CNO", "smiles": "[N]=C=O", "spin": "doublet", "⟨S²⟩_in_ωB97M-V": 0.764}], "run_times": ["search over shapes, conformers and spins, with the learned potential OrbMol-v2, 3 runs (2 to 5 atoms): 10 to 31 s each on 4 vCPUs (AMD EPYC).", "PBE0-D3(BJ) relaxations and vibrations, in the DFT code, 3 runs (2 to 5 atoms): 12 to 163 s each on 4 vCPUs (AMD EPYC, Intel Xeon).", "single points in four functionals, with PBE0's charges and bond orders, in the DFT code, 3 runs (2 to 5 atoms): 10 to 63 s each on 4 vCPUs (AMD EPYC).", "PBE0 single points without and with spin–orbit coupling, in the DFT code, 3 runs (2 to 5 atoms): 4 to 14 s each on 4 vCPUs (AMD EPYC).", "CCSD(T) in a triple-zeta basis, and MP2 in a quadruple-zeta one, in the DFT code (5 atoms): 21 s on 8 vCPUs (AMD EPYC).", "CCSD(T) in a triple-zeta basis, and MP2 in a quadruple-zeta one, in the DFT code, 2 runs (2 to 3 atoms): 5 to 20 s each on 4 vCPUs (AMD EPYC).", "PBE0-D3(BJ) single points of the two unrelaxed fragments, in the DFT code (2 atoms): 8 s on 4 vCPUs (AMD EPYC)."]}